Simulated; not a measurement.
{"formula": "SrCo2Al9", "space_group": "P6/mmm", "property": "vacancy", "of": {"defect": "Sr vacancy", "charge": 0}, "method": {"name": "r²SCAN supercell, relaxed in a fixed cell", "program": "dft", "known_error": "In 25 pure metals the vacancy's energy was 0.3 eV from the measured one on average and up to 1.1 eV off; no alloy or metallic compound was checked, and of magnetic compounds only two oxides, whose O vacancies were 0.3 and 0.9 eV too high."}, "notes": ["It is in a supercell of 72 atoms that repeats every 11.1 Å.", "In the compound the chemical potential of Sr is at most its element's, and wherever it is lower, the vacancy costs less by as much."], "values": {"formation_energy_with_its_atom_put_in_its_element_eV": 2.71, "the_same_with_no_atom_moved_eV": 2.8, "element_as": "fcc Sr (space group Fm-3m, ferromagnetic in r²SCAN, unlike the real metal; the moments lower that metal by about 8 meV per Sr atom)", "change_of_net_moment_muB": 0.0}, "structure": {"cell": {"a": 7.85, "c": 3.899}, "sites": [["Sr", "1a", 0, 0, 0], ["Co", "2c", "1/3", "2/3", 0], ["Al", "3f", 0.5, 0, 0], ["Al", "6m", 0.2152, 0.4304, 0.5]], "relaxed_in": "r²SCAN", "starting_structure": "a calculated one from the Materials Project"}, "ground_state": {"method": "r²SCAN", "program": "dft", "energy_above_hull_meV_per_atom": 0, "magnetic_order": "none"}, "notes_on_the_results": {"notes": ["Relaxing moves the nearest atoms: 18 Al by 0.02 Å inwards on average; 2 Sr by 0.11 Å inwards.", "A learned potential (PET-OMat) gave DFT its first guess, and found no other low minimum by pushing the atoms around this vacancy."]}, "run_times": {"this_property": ["The learned potential PET-OMat, relaxations of a supercell with a vacancy (71 atoms, 1 defect position): 39 s on 16 vCPUs (Intel Xeon).", "r²SCAN relaxation in a fixed cell, 2 runs (3×3×3 k-mesh, 4 steps): 29 s (72 atoms) and 33 s (71 atoms) on 16 vCPUs (AMD EPYC).", "r²SCAN single point, 5 runs: from 21 s (71 atoms, 3×3×3 k-mesh) to 81 s (71 atoms, 175 k-points) on 16 vCPUs (AMD EPYC), summing to 3.9 min.", "r²SCAN single point (12 atoms, 162 k-points): 11 s on 4 vCPUs (AMD EPYC).", "Together these used 89 vCPU-minutes.", "Its runs, timed or not, include those on the perfect crystal, but not any shared ones behind its element's energy."]}}